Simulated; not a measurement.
{"formula": "K2AgIn3Se6", "space_group": "C2/c", "property": "relaxed structure and ground state", "method": {"name": "optB88-vdW", "program": "VASP 6.6.1", "in_general": "The crystal is relaxed with density functional theory in VASP, a plane-wave PAW code, using optB88-vdW, a nonlocal van der Waals functional, with spin. DFT starts from a learned potential's guess (PET-MAD or PET-OMat) where that lies near the starting structure, and from the starting structure too where the guess goes far. A few collinear magnetic orders are tried wherever a moment survives, and the relaxation keeps the starting symmetry unless such an order lowers it. All this is at 0 K, for perfectly ordered crystals, without zero-point energy, spin–orbit coupling or a Hubbard U. VASP gives the energies, forces and stresses, and our own optimiser moves the atoms and the cell, with the stress corrected for the finite cutoff."}, "structure": {"cell": {"a": 11.79, "b": 11.781, "c": 21.442, "beta": 98.29}, "sites": [["K", "8f", 0.0696, 0.1778, 0.0834], ["K", "8f", 0.1556, 0.4496, 0.4165], ["Ag", "4e", 0, 0.0633, 0.25], ["Ag", "4e", 0, 0.5665, 0.25], ["In", "8f", 0.0363, 0.1844, 0.8909], ["In", "8f", 0.2123, 0.4364, 0.6097], ["In", "8f", 0.2472, 0.1859, 0.75], ["Se", "8f", 0.0408, 0.3379, 0.5362], ["Se", "8f", 0.098, 0.4253, 0.1735], ["Se", "8f", 0.1181, 0.052, 0.6731], ["Se", "8f", 0.1394, 0.2026, 0.3271], ["Se", "8f", 0.1541, 0.0324, 0.9641], ["Se", "8f", 0.1574, 0.3178, 0.8274]], "relaxed_in": "optB88-vdW", "starting_structure": "a calculated one from the Materials Project", "before_relaxation": {"space_group": "C2/c", "cell": {"a": 11.748, "b": 11.724, "c": 21.384, "beta": 98.1}, "sites": [["K", "8f", 0.0699, 0.1773, 0.0831], ["K", "8f", 0.1549, 0.4498, 0.4168], ["Ag", "4e", 0, 0.0625, 0.25], ["Ag", "4e", 0, 0.5653, 0.25], ["In", "8f", 0.0351, 0.1862, 0.8886], ["In", "8f", 0.2146, 0.4369, 0.6117], ["In", "8f", 0.2471, 0.186, 0.75], ["Se", "8f", 0.0483, 0.334, 0.5393], ["Se", "8f", 0.1006, 0.4261, 0.1748], ["Se", "8f", 0.1171, 0.0544, 0.6744], ["Se", "8f", 0.1397, 0.201, 0.3254], ["Se", "8f", 0.1564, 0.0385, 0.9609], ["Se", "8f", 0.1556, 0.3175, 0.8257]]}}, "values": {"volume_Å3_per_atom": 30.7, "density_g_per_cm3": 4.53, "formation_energy_eV_per_atom": -0.768, "band_gap_eV": 0.99, "least_direct_gap_eV": 0.99, "magnetic_order": "none"}, "notes_on_the_results": {"notes": ["Relaxed K₂AgIn₃Se₆: space group C2/c, 48 atoms in the primitive cell, 30.70 Å³ per atom, 4.53 g/cm³", "Neighbours: K1 and K2 have 7 Se at 3.30 to 3.65 Å. Ag1 and Ag2 have 4 Se at 2.68 to 2.71 Å [AgSe₄ tetrahedron, angles 104 to 119°]. In1, In2 and In3 have 4 Se at 2.61 to 2.64 Å [InSe₄ tetrahedron, angles 99 to 121°]. Se1 and Se5 have 2 In at 2.64 Å (104° apart) and 3 K at 3.30 to 3.65 Å. Se2, Se3, Se4 and Se6 have 2 In at 2.61 to 2.63 Å, 1 Ag at 2.68 to 2.71 Å and 2 K at 3.32 to 3.50 Å.", "Formation energy: −0.768 eV per atom, from bcc K (space group Im-3m), fcc Ag (space group Fm-3m), tetragonal In (space group I4/mmm) and trigonal Se (space group P3_121).", "Magnetism: no moments survive from a start with parallel spins.", "Band gap (optB88-vdW): 0.99 eV, direct, at Γ."]}, "run_times": {"this_calculation": ["The learned potential PET-MAD, first guess at the structure, which DFT may not use (48 atoms): 10 s on 4 vCPUs (AMD EPYC).", "VASP, optB88-vdW single point, 3 runs (48 atoms): from 11 min (9 k-points, spin-polarised, light settings) to 55 min (32 k-points) on 32 vCPUs (AMD EPYC), summing to 87 min.", "The learned potential PET-OMat, finite-difference Hessian to precondition DFT's relaxation (48 atoms): 13 s on 4 vCPUs (Intel Xeon).", "VASP, optB88-vdW relaxation (48 atoms, 9 k-points, 3 steps): 28 min on 32 vCPUs (AMD EPYC).", "VASP, optB88-vdW single point with band energies (48 atoms, 16 k-points, bands at 56 k-points): 3.4 h on 32 vCPUs (Intel Xeon).", "Together these used 169 vCPU-hours."]}}